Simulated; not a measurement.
{"formula": "CsNpF6", "space_group": "R-3", "property": "electric field gradients and quadrupole couplings", "method": {"name": "r²SCAN+U (U = 1 eV on Np)", "program": "dft", "known_error": "In our tests on 74 crystals, none a known magnet or with a U, 83 quadrupole couplings lay typically 10% from the measured ones, but small ones can be far off, and in four salts with nearly degenerate d orbitals Fe's Mössbauer splittings were mostly 1.6 to 3 times too large."}, "notes": ["The gradients are for atoms at rest. Vzz is the tensor's principal value of largest size. A coupling is the size of eQVzz/h, for the isotope's tabulated quadrupole moment Q (Stone, IAEA, INDC(NDS)-0833, 2021).", "Spin–orbit coupling is left out, which can move the gradients at and beside Np. In our tests it moved some heavy elements' by next to nothing, and Bi's in Bi₂Se₃ by over half.", "The gradients are those of the magnetic state, whose order, uneven filling of the orbitals or slight distortion can give a site a gradient or an asymmetry that the structure's symmetry forbids. Where it makes a site's atoms differ, the largest is given. An NQR line leaves out the hyperfine field of that order, which would split it.", "The remaining notes are on the crystal's structure and ground state.", "The ground state's moments on neptunium are the spins alone, without the orbital moments that spin–orbit coupling brings. The real moments on neptunium, and their order, may be quite different, or they may vanish.", "With spin–orbit coupling a gap in r²SCAN+U is usually too narrow, so it needn't be nearer the real one than the gap without.", "r²SCAN+U can choose the wrong magnetic order, or give one to a crystal that really has none."], "caution": "The crystal's structure or ground state is in some doubt; see the notes after the results.", "structure": {"cell": {"a": 8.015, "c": 8.291}, "sites": [["Cs", "3a", 0, 0, 0], ["Np", "3b", 0, 0, 0.5], ["F", "18f", 0.0464, 0.227, 0.6487]], "relaxed_in": "r²SCAN+U (U = 1 eV on Np)", "starting_structure": "a calculated one, made by putting other elements into a structure from the Materials Project or the Crystallography Open Database and relaxing it with the learned potential PET-OMat"}, "values": {"sites": {"Cs": {"Vzz_1e21_V_per_m2": 7.35, "asymmetry": 0.08, "Vzz_axis": "along c", "isotope": "133Cs", "quadrupole_coupling_size_MHz": 0.61, "highest_NQR_line_MHz": 0.131}, "Np": {"Vzz_1e21_V_per_m2": null}, "F": {"Vzz_1e21_V_per_m2": 5.17, "asymmetry": 0.47}}}, "ground_state": {"method": "r²SCAN+U", "program": "dft", "energy_above_hull_meV_per_atom": 0, "magnetic_order": "ferromagnetic", "kind_of_order_is_decided_in_this_method": false}, "notes_on_the_results": {"notes": ["In 10²¹ V/m², Vzz comes out as −17.3 (asymmetry 0.06) at Np. That isn't given as a value, since the f shell may be partly filled, and this calculation can't be relied on for which of its orbitals are filled.", "The remaining notes are on the crystal's structure and ground state.", "The magnetic order is undecided, since the lowest states are too close to rank with confidence.", "An order of the f orbitals strains the crystal by up to 2.8% and shifts atoms by up to 0.04 Å, which is averaged out in the structure that is given.", "The electrons with a U may settle in several states, and this is the lowest that a search found in this cell. An order of f orbitals can distort a crystal far more here than it really does."]}, "run_times": {"this_property": ["r²SCAN+U single point with electric field gradients (8 atoms, 288 k-points, spin-polarised): 21 s on 16 vCPUs (AMD EPYC)."]}}